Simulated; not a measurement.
{"formula": "Sr2Rh4Ge3Sb", "space_group": "P-4m2", "property": "Mössbauer parameters", "of": {"nucleus": "121Sb"}, "method": {"name": "r²SCAN", "program": "dft", "known_error": "In our tests its isomer shifts missed 16 measured ones by 0.5 mm/s on average, and its quadrupole couplings missed 83 measured ones of various elements, three of them Sb's, by 10% in the median."}, "notes": ["The parameters are for atoms at rest. Velocities are for the γ ray of 37.13 keV. The coupling is eQVzz, for the ground level's tabulated quadrupole moment Q of −543 mb (Stone, IAEA, INDC(NDS)-0833, 2021).", "The isomer shift is against InSb, from the density at the nucleus by a straight line that is fitted to the measured shifts of 16 sites. In our tests that line put InSb itself at +0.47 mm/s, and not at zero. How well it ranks similar crystals hasn't been tested.", "Spin–orbit coupling is left out, which can move the gradients at and beside Sb. In our tests it moved some heavy elements' by next to nothing, and Bi's in Bi₂Se₃ by over half."], "structure": {"cell": {"a": 4.363, "c": 10.253}, "sites": [["Sr", "2g", 0, 0.5, 0.2451], ["Rh", "1a", 0, 0, 0], ["Rh", "1b", 0.5, 0.5, 0], ["Rh", "2g", 0, 0.5, 0.6342], ["Ge", "1c", 0.5, 0.5, 0.5], ["Ge", "2g", 0, 0.5, 0.8797], ["Sb", "1d", 0, 0, 0.5]], "relaxed_in": "r²SCAN", "starting_structure": "a calculated one from the Alexandria database"}, "values": {"sites": {"Sb": {"isomer_shift_mm_per_s": 1.49, "quadrupole_coupling_mm_per_s": 8.1, "Vzz_1e21_V_per_m2": -18.5, "asymmetry": 0, "Vzz_axis": "along c"}}}, "ground_state": {"method": "r²SCAN", "program": "dft", "energy_above_hull_meV_per_atom": 88, "magnetic_order": "none"}, "notes_on_the_results": {"notes": ["By Löwdin's projections, Sb's valence shell holds 1.44 s and 3.22 p electrons, of which the p orbital along the axis of Vzz holds 1.21 electrons, and the two across it 1.00 each on average. These counts move charge from anions to cations, so they compare only between sites with like neighbours, and to about 0.03 electron. In our tests such counts followed large changes of a gradient, but not always those of about 10%. In a few test crystals an s electron was worth about −19 mm/s of shift, and a p electron +1."]}, "run_times": {"this_property": ["r²SCAN single point with electric field gradients (10 atoms, 2,028 k-points): 26 s on 16 vCPUs (Intel Xeon).", "r²SCAN single point with electric field gradients (10 atoms, 968 k-points): 45 s on 4 vCPUs (Intel Xeon).", "r²SCAN single point (10 atoms, 432 k-points): 35 s on 4 vCPUs (Intel Xeon).", "Together these used 12 vCPU-minutes."]}}